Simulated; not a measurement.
{"formula": "C9H10N4O3", "space_group": "P-1", "property": "spin–orbit splittings at the band edges", "method": {"name": "r²SCAN with spin–orbit coupling", "program": "dft", "known_error": "In our tests on 11 semiconductors with no atom heavier than tellurium, r²SCAN's split-off energies were typically 5% under the measured ones (in Carrier and Wei, arXiv:cond-mat/0403409), while its gaps are usually too narrow, and its spin splittings have had only one test against measurement (Sakano et al., arXiv:1205.3005)."}, "notes": ["The bands, and so the gap, were made self-consistent with spin–orbit coupling, with no atom moved.", "The crystal has an inversion, which with time reversal keeps every level twofold, so no band's spins are split.", "Coordinates of k are in the reciprocal axes of the conventional cell.", "The remaining notes are on the crystal's structure and ground state.", "In a crystal of molecules, the gap in r²SCAN+rVV10 was typically 35 to 45% narrower than by G₀W₀ in our tests."], "structure": {"cell": {"a": 4.146, "b": 11.325, "c": 11.778, "alpha": 116.55, "beta": 91.97, "gamma": 95.44}, "sites": [["C", "2i", 0.0038, 0.1602, 0.0636], ["C", "2i", 0.1027, 0.3183, 0.9772], ["C", "2i", 0.1953, 0.1928, 0.9788], ["C", "2i", 0.1957, 0.8005, 0.3951], ["C", "2i", 0.2497, 0.4655, 0.3563], ["C", "2i", 0.2796, 0.6721, 0.3499], ["C", "2i", 0.3154, 0.8706, 0.3313], ["C", "2i", 0.401, 0.0697, 0.3115], ["C", "2i", 0.4423, 0.3037, 0.8007], ["H", "2i", 0.0481, 0.8439, 0.4739], ["H", "2i", 0.1303, 0.4096, 0.2604], ["H", "2i", 0.1731, 0.1089, 0.8837], ["H", "2i", 0.1515, 0.4266, 0.419], ["H", "2i", 0.1886, 0.4544, 0.9129], ["H", "2i", 0.3215, 0.0255, 0.2106], ["H", "2i", 0.3266, 0.1686, 0.3604], ["H", "2i", 0.3359, 0.9256, 0.6772], ["H", "2i", 0.453, 0.2102, 1.0124], ["H", "2i", 0.5114, 0.4621, 0.3539], ["O", "2i", 0.0926, 0.6179, 0.9503], ["O", "2i", 0.1773, 0.601, 0.4095], ["O", "2i", 0.2467, -0.0049, 0.371], ["N", "2i", 0.1526, 0.866, 0.8698], ["N", "2i", 0.2446, 0.3623, 0.899], ["N", "2i", 0.4588, 0.6181, 0.2516], ["N", "2i", 0.4947, 0.8197, 0.2323]], "relaxed_in": "r²SCAN+rVV10", "starting_structure": "a measured one from the Crystallography Open Database"}, "values": {"r²SCAN_gap_without_the_coupling_eV": 3.65, "r²SCAN_gap_with_the_coupling_eV": 3.65, "valence_top_at": "zone-boundary point k = (0.5, 0, 0)", "conduction_bottom_at": "zone-boundary point k = (0.5, 0, −0.5)", "valence_spin_splitting_meV": 0, "valence_spin_splitting_coefficient_α_eV_Å": 0, "conduction_spin_splitting_meV": 0, "conduction_spin_splitting_coefficient_α_eV_Å": 0}, "ground_state": {"method": "r²SCAN+rVV10", "program": "dft", "energy_above_hull_meV_per_atom": 249, "magnetic_order": "none"}, "notes_on_the_results": {"notes": ["Without the coupling, neither edge is a threefold level that lies clear of the other bands, so no split-off energy is given."]}, "run_times": {"this_property": ["r²SCAN single point, 2 runs (52 atoms): 7 s (20 k-points) and 13 s (84 k-points) on 16 vCPUs (AMD EPYC).", "r²SCAN single point with band energies, 3 runs (52 atoms, 20 k-points): from 10 s (bands at 15 k-points) to 24 s (bands at 66 k-points) on 16 vCPUs, summing to 54 s.", "r²SCAN+SOC single point with band energies (52 atoms, 20 k-points, with a search for the band edges over many further k-points): 19 s on 16 vCPUs (AMD EPYC).", "Together these used 25 vCPU-minutes."]}}